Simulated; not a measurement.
{"formula": "SrSnF6", "space_group": "Fm-3m", "property": "point defect", "of": {"defect": "Al on Sn's site"}, "method": {"name": "DD-RSH-CAM supercell at one k-point, with the atoms held where r²SCAN left them after a search in PBEsol, and corrected for its size", "program": "VASP 6.6.1, with our DFT code for the band gap and the permittivities, and pydefect 0.10.1 for the correction", "known_error": "Four deep acceptors' levels were 0.4 to 1.2 eV deeper than measured."}, "notes": ["Charges from +1 to −1 were calculated, in a supercell of 48 atoms whose images lie 10.7 Å apart. There, at one mean-value k-point, away from Γ, VASP relaxed twelve defect structures with PBEsol, and then, with r²SCAN, the best at each charge that the defect held. A relaxation stops, often at its first step in the second functional, once it is predicted to gain under 4 meV more in the first or 8 meV in the second, and that gain is counted. One that runs out of steps may have up to 50 meV left. The size correction (after Kumagai and Oba) uses a static permittivity of 4.3.", "VASP then ran DD-RSH-CAM on four of the defect's structures and on the perfect cell, with the atoms held. Those are the states that were stable in r²SCAN or might become so, and the hybrid hasn't tested any other charge. The valence-band top is the perfect cell's highest level, moved by r²SCAN's step from its k-point to the true top, and the gap of 13.6 eV is DD-RSH-CAM's by our DFT code. These values leave out spin–orbit coupling, which hardly changes the ground state's gap. DD-RSH-CAM's share of exact exchange falls from 100% at short range to 56% at long range, which is the inverse of the crystal's electronic permittivity, and is half way between at 0.4 Å.", "This Al has no valence electron left to give once the defect's charge is −1, so at +1 the further holes are on the host's atoms. Only the nearest neighbours are listed, so longer bonds may be left out.", "The remaining notes are on the crystal's structure and ground state.", "The gap of a halide in r²SCAN is typically 25 to 35% too narrow, by our tests."], "caution": "Some of these results are doubtful; see the notes after them.", "structure": {"cell": {"a": 8.756}, "sites": [["Sr", "4a", 0, 0, 0], ["Sn", "4b", 0.5, 0.5, 0.5], ["F", "24e", 0.275, 0, 0]], "relaxed_in": "r²SCAN", "starting_structure": "a calculated one, made by putting other elements into a structure from the Materials Project or the Crystallography Open Database and relaxing it with the learned potential PET-OMat"}, "values": {"host_band_gap_eV": 13.64, "stable_charges": [1, 0, -1], "further_charges_may_be_stable": true, "transition_levels": [{"charges": "+1/0", "above_valence_band_eV": 5.26, "below_conduction_band_eV": 8.37}, {"charges": "0/-1", "above_valence_band_eV": 5.96, "below_conduction_band_eV": 7.68}]}, "ground_state": {"method": "r²SCAN", "program": "our DFT code", "energy_above_hull_meV_per_atom": 16, "magnetic_order": "none"}, "notes_on_the_results": {"notes": ["As the Fermi level rises through the gap, the defect's charge goes from +1 to 0, then −1. (+1/0) lies 5.26 eV above the valence-band top and 8.37 eV below the conduction-band bottom. (0/−1) lies 5.96 eV above the valence-band top and 7.68 eV below the conduction-band bottom.", "Counting from the valence-band top, the study from r²SCAN's energies, in HSE06's gap of 8.1 eV, has (0/−1) at 4.08 eV. That puts (0/−1) 4.01 eV below HSE06's conduction-band bottom. That study's energy at a charge of 0 isn't plain r²SCAN's, whose self-interaction tends to spread a carrier. The trapped hole's energy is taken from its orbital, as calculated in the same structure without that carrier.", "At a charge of −1, it has 6 F at 1.83 Å, where Sn had 6 F at 1.97 Å. At a charge of 0, with one unpaired electron and 98% of the atoms' spin on two F, it has 6 F at 1.75 to 1.91 Å, where Sn had 6 F at 1.97 Å. At a charge of +1, it has 4 F at 1.69 Å, where Sn had 6 F at 1.97 Å (of which 2 F are now 3.05 to 3.40 Å away), and lies 0.7 Å off the site, and one F atom has moved 2.0 Å off its site, and two F have formed a bond of 1.43 Å.", "At a charge of +1, DD-RSH-CAM leaves a force of 3.5 eV/Å, net of any in the perfect cell, on an atom, so that state might gain up to some tenths of an eV by relaxing. With self-interaction taken out, the study in r²SCAN traps a hole 4.08 eV from the valence-band top, at a charge of 0. Methods can differ by half an eV or more on such a carrier, even on one structure.", "No starting structure put a second hole into the first one's distortion, so a state with two may lie lower than any here, which would deepen its level or add one.", "In the study in r²SCAN, the last hole at a charge of +1 is bound hardly more deeply, if at all, than one that traps itself in the perfect crystal, which gains 1.79 eV with its self-interaction avoided. So it may belong or pass to the host, and that charge may not be stable. In our tests on seven alkali halides, DD-RSH-CAM's gap was within 0.45 eV of the measured one in five, and 0.8 and 1.3 eV too wide in the two fluorides. So this gap may be too wide, and levels may lie nearer one edge or both than is given.", "The remaining notes are on the crystal's structure and ground state.", "The crystal lies 16 meV per atom above another structure of this formula, one from our own calculations in space group P4_2/m."]}, "run_times": {"this_property": ["Our DFT code, r²SCAN DFPT permittivity and Born charges with their ground state (8 atoms, 4×4×4 k-mesh, further k-points of its own for the field's response): 17 s on 4 vCPUs (AMD EPYC).", "Our DFT code, RPA@r²SCAN dielectric matrix at one q-point with its ground state (8 atoms, 4 k-points, 700 empty bands, 150 eV screening cutoff): 11 s on 16 vCPUs (Intel Xeon).", "Our DFT code, DD-RSH-CAM single point (8 atoms, 3×3×3 k-mesh): 12 s on 16 vCPUs (Intel Xeon).", "Our DFT code, HSE06 single point (8 atoms, 3×3×3 k-mesh): 7 s on 16 vCPUs (AMD EPYC).", "Our DFT code, r²SCAN single point with band energies (8 atoms, 5×5×5 k-mesh, bands at 4 k-points): 7 s on 4 vCPUs (AMD EPYC).", "Our DFT code, r²SCAN DFPT Γ-point phonons, permittivity and Born charges with their ground state (8 atoms, 4×4×4 k-mesh, further k-points of its own for the field's response): 36 s on 4 vCPUs (AMD EPYC).", "pydefect, finite-size charge corrections, 21 runs: 1 to 2 s each on 4 vCPUs (AMD EPYC), summing to 41 s.", "Its runs, timed or not, include those on the perfect crystal, and the semilocal search for the defect's structures."]}}